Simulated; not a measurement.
{"formula": "RbDyZnTe3", "space_group": "Cmcm", "property": "relaxed structure and formation energy", "method": {"name": "r²SCAN+rVV10", "program": "our DFT code", "known_error": "On compounds with a large volume per atom in our tests, it missed measured formation enthalpies by 0.06 eV per atom and volumes by 1.7% on average. Its competing phases and elements may have used any of our builds. Put on one zero, their energies agreed within 0.13 meV per atom in nine of ten, but about one magnetic run in fifty ended in another state."}, "notes": ["A learned potential took the relaxation's first steps, and DFT finished it. No distortion of lower symmetry was looked for, except any that an order of spins or orbitals brings, so the crystal may be unstable against one.", "The values with spin–orbit coupling rest on a further run, with no atom moved. All the others leave it out. In our tests on six compounds, our DFT code and VASP differed by 0.01 eV per atom on average in the coupling's effect on the formation energy.", "The hull is built from a list of measured and predicted phases of these elements, in the same method. Most of those were relaxed by a learned potential and then loosely by DFT, which in a few left the potential's cell as it was.", "A label such as Te1 counts that element's sites, in the structure's order.", "The formation energy is relative to bcc Rb, hcp Dy (taken without spin, though weak 5d moments would lower that metal by about 20 meV per atom in r²SCAN with 4f frozen), hcp Zn and trigonal Te.", "Our list of phases has no other structure of this formula, so none was compared.", "Dy is calculated as trivalent, with its 4f electrons held in the core, so their moment and levels are left out. Its PAW file is pslibrary's, regenerated with an added f projector that was set by agreement with VASP.", "Holding 4f in the core leaves false steps in formation energy from one lanthanide to the next. The energy above the hull mostly cancels these steps. A frozen 4f shell overstates the lanthanides' contraction. In our r²SCAN tests against measured cells, insulators' volumes were typically 2% too large with Pr or Nd and 1 to 2% too small with Dy to Tm, against 0.5% too large with Y, La or Lu.", "The gap in r²SCAN+rVV10 is typically 20 to 30% too narrow, by our tests.", "With spin–orbit coupling a gap in r²SCAN+rVV10 is usually too narrow, so it needn't be nearer the real one than the gap without.", "Its values with spin–orbit coupling are our DFT code's without it, plus the changes that VASP finds in r²SCAN, since our DFT code can't add it with our PAW files that hold 4f electrons in the core."], "values": {"formation_energy_eV_per_atom": -1.282, "energy_above_hull_meV_per_atom": 0, "band_gap_eV": 1.69, "gap_is_direct": true, "least_direct_gap_eV": 1.69, "density_g_per_cm3": 5.73, "volume_Å3_per_atom": 33.64, "magnetic_order_without_4f_moments": "none", "formation_energy_with_spin_orbit_eV_per_atom": -1.269, "band_gap_with_spin_orbit_eV": 1.46, "least_direct_gap_with_spin_orbit_eV": 1.46, "dimensions_of_bonding": 3, "is_polar": false, "nearest_neighbours_Å": {"Zn–Te": 2.63, "Dy–Te": 3.07, "Rb–Te": 3.65}, "neighbours": {"Rb": "8 Te (2 at 3.65, 4 at 3.68 and 2 at 4.05 Å) and 2 Zn at 4.05 Å", "Dy": "6 Te at 3.07 Å [DyTe₆ octahedron]", "Zn": "4 Te (2 at 2.63 and 2 at 2.74 Å) [ZnTe₄ tetrahedron, angles 106 to 114°]", "Te1": "2 Zn at 2.74 Å (106° apart), 2 Dy at 3.07 Å and 2 Rb at 3.65 Å", "Te2": "1 Zn at 2.63 Å, 2 Dy at 3.07 Å and 3 Rb (2 at 3.68 and 1 at 4.05 Å)"}, "shortest_distances_of_other_pairs_Å": {"Dy–Zn": 3.68}, "lowest_mixture_of_other_formulas": [{"formula": "RbDyTe2", "space_group": "R-3m", "share_of_atoms": 0.667, "formation_energy_eV_per_atom": -1.65, "structure_is_by_analogy": true}, {"formula": "ZnTe", "space_group": "F-43m", "share_of_atoms": 0.333, "formation_energy_eV_per_atom": -0.534, "structure_is_from": "the Materials Project"}], "energy_above_that_mixture_meV_per_atom": -4}, "structure": {"cell": {"a": 4.369, "b": 15.958, "c": 11.58}, "sites": [["Rb", "4c", 0, 0.2525, 0.25], ["Dy", "4a", 0, 0, 0], ["Zn", "4c", 0, 0.5389, 0.25], ["Te", "4c", 0, 0.9357, 0.25], ["Te", "8f", 0, 0.3716, 0.5591]], "relaxed_in": "r²SCAN+rVV10", "before_relaxation": {"source": "a calculated one from the Open Quantum Materials Database", "space_group": "Cmcm", "cell": {"a": 4.401, "b": 16.383, "c": 11.699}, "sites": [["Rb", "4c", 0, 0.2524, 0.25], ["Dy", "4a", 0, 0, 0], ["Zn", "4c", 0, 0.5384, 0.25], ["Te", "4c", 0, 0.9362, 0.25], ["Te", "8f", 0, 0.3738, 0.559]]}}, "notes_on_the_results": {"notes": ["Through its 6 Te, Dy shares edges with 2 Dy and 4 Zn, and corners with 2 Dy (Dy–Te–Dy 141°). Through its 4 Te, Zn shares edges with 4 Dy, and corners with 2 Zn (Zn–Te–Zn 106°). That count leaves out Rb.", "The relaxed crystal is itself among the listed phases, one from our own calculations.", "No moments survive from a start with parallel spins.", "The band gap is direct, at Γ.", "In VASP's r²SCAN, the gap with spin–orbit coupling is 1.49 eV, against 1.72 eV without it. Its band edges weren't searched for again with spin–orbit coupling, so its gap with that may be too wide."]}, "run_times": {"relaxation_and_ground_state": ["Our DFT code, r²SCAN+rVV10 single point, 2 runs (12 atoms): 21 s (24 k-points, spin-polarised) and 22 s (120 k-points) on 4 vCPUs (AMD EPYC).", "Our DFT code, r²SCAN+rVV10 relaxation (12 atoms, 24 k-points, 6 steps): 26 s on 4 vCPUs (AMD EPYC).", "Our DFT code, r²SCAN+rVV10 single point with band energies (12 atoms, 24 k-points, bands at 49 k-points): 8 s on 16 vCPUs (AMD EPYC).", "Our DFT code, r²SCAN+rVV10 single point with band energies (12 atoms, 24 k-points, bands at 8 k-points): 12 s on 4 vCPUs (AMD EPYC)."]}}